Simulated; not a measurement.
{"formula": "LaV2O6(IO3)", "space_group": "Pbcm", "property": "point defect", "of": {"defect": "Mo on V's site", "site": ["V", "4d", 0.1789, 0.7711, 0.25]}, "method": {"name": "DD-RSH-CAM supercell at one k-point, with the atoms held where r²SCAN left them after a search in PBEsol, and corrected for its size", "program": "VASP 6.6.1, with our DFT code for the band gap and the permittivities, and pydefect 0.10.1 for the correction", "known_error": "Seventeen donors' levels were 0.19 eV from measured ones on average, but the six deeper than 0.1 eV were 0.4 off and the worst 1.7."}, "notes": ["Charges from +1 to −1 were calculated, in a supercell of 104 atoms whose images lie 10.2 Å apart. There, at one mean-value k-point, away from Γ, VASP relaxed eleven defect structures with PBEsol, and then, with r²SCAN, the best at each charge that the defect held. A relaxation stops, often at its first step in the second functional, once it is predicted to gain under 4 meV more in the first or 8 meV in the second, and that gain is counted. One that runs out of steps may have up to 50 meV left. The size correction (after Kumagai and Oba) uses a static permittivity of 12 to 22 by axis. Of two sites it is on the one that is lowest at a charge of +1, by 0.21 eV in PBEsol. Its other charges were started only there, and on another site its levels may differ.", "Only the nearest neighbours are listed, so longer bonds may be left out.", "The remaining notes are on the crystal's structure and ground state.", "In our tests on thirteen oxides of pentavalent V, the gap in r²SCAN was from 13% narrower than the measured one to 30% wider, and more often wider."], "caution": "Some of these results are doubtful; see the notes after them.", "values": {"host_band_gap_eV": 5.3, "stable_charges": [1, 0], "transition_levels": [{"charges": "+1/0", "above_valence_band_eV": 3.13, "below_conduction_band_eV": 2.18}]}, "structure": {"cell": {"a": 7.105, "b": 14.63, "c": 7.285}, "sites": [["La", "4d", 0.1521, 0.0485, 0.25], ["V", "4c", 0.4726, 0.25, 0], ["V", "4d", 0.1789, 0.7711, 0.25], ["I", "4d", 0.2961, 0.4421, 0.25], ["O", "4c", 0.7442, 0.25, 0], ["O", "4d", 0.0095, 0.6951, 0.25], ["O", "4d", 0.0833, 0.8735, 0.25], ["O", "4d", 0.4619, 0.7768, 0.25], ["O", "4d", 0.4773, 0.9953, 0.25], ["O", "8e", 0.1761, 0.5082, 0.0718], ["O", "8e", 0.3404, 0.1591, 0.0416]], "relaxed_in": "r²SCAN", "starting_structure": "a measured one from the Crystallography Open Database"}, "ground_state": {"method": "r²SCAN", "program": "our DFT code", "energy_above_hull_meV_per_atom": 0, "magnetic_order": "none"}, "notes_on_the_results": {"notes": ["VASP then ran DD-RSH-CAM on three of the defect's structures and on the perfect cell, with the atoms held. Those are the states that were stable in r²SCAN or might become so, with any other spin that lay lowest in PBEsol but that neither of the two could hold, and the hybrid hasn't tested any other charge. The valence-band top is the perfect cell's highest level, moved by r²SCAN's step from its k-point to the true top, and the gap of 5.3 eV is DD-RSH-CAM's by our DFT code. These values leave out spin–orbit coupling, which hardly changes the ground state's gap. DD-RSH-CAM's share of exact exchange falls from 100% at short range to 24% at long range, which is the inverse of the crystal's electronic permittivity, and is half way between at 0.4 Å. Where a band edge is made of d levels whose shell isn't full, DD-RSH-CAM's gap can be far too wide: by 1 to 3 eV in the monoxides from MnO to NiO (Liu et al., 2020, J. Phys.: Condens. Matter 32, 015502). In our tests it is 0.7 eV too wide in TiO₂, whose shell is empty, and in LiCoO₂, whose cobalt has no moment, it is 6.5 eV where HSE06 gives 4.2.", "As the Fermi level rises through the gap, the defect's charge goes from +1 to 0. (+1/0) lies 3.13 eV above the valence-band top and 2.18 eV below the conduction-band bottom. No negative state was found to be stable in the gap.", "Counting from the valence-band top, the study from r²SCAN's energies, in HSE06's gap of 4.0 eV, has (+1/0) at 3.05 eV. That puts (+1/0) 0.91 eV below HSE06's conduction-band bottom.", "At a charge of +1, it has 5 O at 1.70 to 2.04 Å, where V had 5 O at 1.64 to 2.01 Å. At a charge of 0, with one unpaired electron and 81% of the atoms' spin on one V, it has 5 O at 1.72 to 2.01 Å, where V had 5 O at 1.64 to 2.01 Å.", "At a charge of 0, DD-RSH-CAM leaves a force of 2.8 eV/Å, net of any in the perfect cell, on an atom, so that state might gain up to some tenths of an eV by relaxing.", "Where Mo has a partly filled d or f shell, its levels are less sure, since its structures and spins come from semilocal functionals, and a hybrid too can misplace such a shell. At a charge of −1 the extra electrons spread widely from each of the search's usual starting structures that settled in PBEsol, whose conduction band lies too low. A DX centre isn't ruled out."]}, "run_times": {"this_property": ["Our DFT code, r²SCAN DFPT permittivity and Born charges with their ground state (52 atoms, 24 k-points, further k-points of its own for the field's response): 37 s on 16 vCPUs (AMD EPYC).", "Our DFT code, RPA@r²SCAN dielectric matrix at one q-point with its ground state (52 atoms, 2 k-points, 3,159 empty bands, 100 eV screening cutoff): 5.7 min on 16 vCPUs (Intel Xeon).", "Our DFT code, DD-RSH-CAM single point (52 atoms, 18 k-points): 7.1 min on 32 vCPUs (Intel Xeon).", "Our DFT code, DD-RSH-CAM's screened stand-in single point with band energies (52 atoms, 18 k-points, bands at 1 k-point): 10 min on 32 vCPUs (Intel Xeon).", "Our DFT code, r²SCAN single point (52 atoms, 18 k-points): 28 s on 4 vCPUs (AMD EPYC).", "Our DFT code, HSE06 single point with band energies (52 atoms, 18 k-points, bands at 1 k-point): 7.7 min on 32 vCPUs (AMD EPYC).", "Our DFT code, r²SCAN single point with band energies (52 atoms, 24 k-points, bands at 4 k-points): 16 s on 16 vCPUs (AMD EPYC).", "Our DFT code, r²SCAN DFPT Γ-point phonons, permittivity and Born charges with their ground state (52 atoms, 24 k-points, further k-points of its own for the field's response): 6.4 min on 16 vCPUs (AMD EPYC).", "pydefect, finite-size charge corrections, 13 runs: 2 to 3 s each on 4 vCPUs, summing to 29 s.", "Its runs, timed or not, include those on the perfect crystal, and the semilocal search for the defect's structures."]}}